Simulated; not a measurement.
{"formula": "Pd4InAl3", "space_group": "R-3m", "property": "orbital make-up of the electronic states", "method": {"name": "r²SCAN, with Löwdin's projections of the states", "program": "our DFT code", "known_error": "In our tests on 61 crystals, our DFT code and VASP agreed within 0.05 eV on a centre and 1 point on a share nine times in ten, but another choice of orbitals often changes a share by 10 to 60% of itself, and typically moves a centre by 0.1 eV, or by 0.3 for an early metal's d and 0.7 for a metal's p."}, "notes": ["Our DFT code projects the states on free atoms' orbitals, made orthogonal by Löwdin's method, and our own script averages over energy, so counts and shares are approximate.", "A shell's centre is the mean energy of the middle 80% of its filled states, over all its element's atoms, and its marks are the means around their 10% and 90% points. Its count includes its share of the bonds, so a formally empty shell has one too.", "Energies are from the Fermi level, and states are counted down to −12 eV, or −17 for In 5s, In 5p and Al 3p. A shell may have gaps between its marks, so its centre is a mean and needn't be a level. Weight in a distant band can pull a mark far out, and the centre too.", "Densities of states are of both spins, and are converged to about 5%, except beside narrow peaks and in dips. Those at the Fermi level are averaged over about 0.1 eV, so beside a steep edge they take in its tail.", "The rest of the states lies in shells that aren't named, such as most elements' outer s, or in no orbital, as between the atoms. Most metals' empty p shells aren't projected on, so their neighbours' counts and shares take in part of that weight.", "These states are calculated without spin–orbit coupling, which would split In 5p."], "structure": {"cell": {"a": 4.373, "c": 21.862}, "sites": [["Pd", "6c", 0, 0, 0.129], ["Pd", "6c", 0, 0, 0.3836], ["In", "3a", 0, 0, 0], ["Al", "3b", 0, 0, 0.5], ["Al", "6c", 0, 0, 0.2479]], "relaxed_in": "r²SCAN", "starting_structure": "a calculated one from the Alexandria database"}, "values": {"filled_shells": {"Pd 4d": {"electrons_per_atom": 9.4, "centre_eV": -3.94, "lower_mark_eV": -5.8, "upper_mark_eV": -2.3}, "In 5s": {"electrons_per_atom": 1.0, "centre_eV": -7.17, "lower_mark_eV": -9.4, "upper_mark_eV": -2.4}, "In 5p": {"electrons_per_atom": 2.2, "centre_eV": -4.1, "lower_mark_eV": -7.9, "upper_mark_eV": -0.7}, "Al 3p": {"electrons_per_atom": 2.1, "centre_eV": -4.27, "lower_mark_eV": -8.0, "upper_mark_eV": -0.7}}, "states_at_the_fermi_level_per_eV_per_atom": 0.32, "mean_states_per_eV_per_atom_in_ranges_from_the_fermi_level": {"−1.5 to 0 eV": 0.39, "−0.3 to 0 eV": 0.33, "0 to 0.3 eV": 0.29, "0 to 1.5 eV": 0.23}, "shares_at_the_fermi_level_percent": {"Al 3p": 38, "Pd 4d": 33, "In 5p": 11, "In 5s": 3, "the rest": 15}, "states_at_the_fermi_level_per_eV_per_atom_of_its_element": {"Pd 4d": 0.21, "In 5s": 0.078, "In 5p": 0.29, "Al 3p": 0.32}}, "ground_state": {"method": "r²SCAN", "program": "our DFT code", "energy_above_hull_meV_per_atom": 56, "magnetic_order": "none"}, "notes_on_the_results": {"notes": ["Within 1.5 eV of the Fermi level the density of states, per eV and atom and averaged over about 0.1 eV, is highest (0.57) at −1.15 eV. It stays above half of that from −1.48 to −0.48 eV. Within 1.5 eV of the Fermi level it is lowest (0.16) at the upper end of that range."]}, "run_times": {"this_property": ["Our DFT code, r²SCAN single point with density of states (8 atoms, 10×10×10 k-mesh, 18×18×18 k-mesh for the density of states): 44 s on 16 vCPUs (Intel Xeon)."]}}